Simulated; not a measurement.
{"fragment": "Al(CH3)Cl", "formula": "AlCH3Cl", "face": "Mo(110)", "about": "Part of a network of reactions for the thermal atomic layer deposition of Mo on itself. The slab was cut from the crystal at rev-vdW-DF2's lattice (a = 3.149 Å), and is 6.7 Å thick, with its lowest 50% of atoms held. In rev-vdW-DF2's tests of this slab with Cl, CO and an adatom, a finer k-mesh than the energies' moved an energy of adsorption by up to 0.03 eV (1.5%), a wider cell (where the site was the same) by 0.02 eV (0.8%), and more held layers by 0.02 eV (0.9%), where the percentages are of those energies' mean size. ", "method": "Plane-wave PAW DFT. rev-vdW-DF2 made the structures and vibrations, from starts that learned potentials proposed, and r²SCAN+rVV10, optB88-vdW and RPBE are single points on those structures. optB88-vdW is close kin to rev-vdW-DF2, so their agreement shows little, and RPBE has no dispersion, so it binds large fragments too weakly. A star marks what is adsorbed. Each fragment is alone in its cell on a clean face, where a film that grows is crowded and rough. Energies are electronic, with no zero-point energy unless they say so. The slab is Mo64, with its lowest 32 atoms held, in a cell of 1.12 nm² by 25 Å, with a dipole correction. Its k-mesh is 2×2 shifted for structures and 3×3 for energies, which are extrapolated from a Gaussian smearing of 0.2 eV. Each energy had a search for lower electronic states. rev-vdW-DF2's also tested for a magnet, and the other methods have spin only where it found one. Free molecules and solids were relaxed in rev-vdW-DF2 too, in cells and meshes of their own, and each method has one cutoff for them and the slab. Atoms count as bonded within 1.22 times the sum of their covalent radii plus 0.1 Å, and hollows of different stacking aren't told apart. Wavenumbers are with the slab held still, so by the reduced mass the stretch of a bond to one of its atoms is too low, by up to about half where that atom is much the lighter.", "search": "The learned potential PET-MAD relaxed 112 starts, which were made by docking it at random sites. It then tried 64 changes to the lowest. Another learned potential relaxed 144 more starts. DFT relaxed 4 of the proposed structures.", "known_errors": ["Against 9 binding energies of H, O and small molecules on Ru, Rh and Ir, derived from measurements, the mean absolute error was 0.33 eV (29% of the mean size) in rev-vdW-DF2, 0.49 (43%) in r²SCAN+rVV10, 0.33 (29%) in optB88-vdW and 0.29 (25%) in RPBE. In rev-vdW-DF2, all of them were too strong. RPBE's error is mostly that of NH₃ and two alkanes, which it binds too weakly or not at all. In rev-vdW-DF2, 7 differences between them of over 0.2 eV (0.61 on average) were 25% off, and 100% had the right sign. So rev-vdW-DF2 missed our pass mark (0.2 eV and 25%, with differences under 50% off and 85% right in sign). Trends between faces are barely tested. No measured case had a halogen, a precursor or a large ligand, or was on Mo or a compound.", "In all 26 whole reactions that were checked against tabulated enthalpies (of metal halides, carbonyls and RuO₄), all four methods put the way from the gaseous precursor to the film too far uphill, by a mean 1.6 to 1.9 eV a molecule (47% to 57% of the mean size). Their spread doesn't show this error, and how it's shared among the steps is unknown.", "A random 75 early fragments were searched again, about three times as hard and from another seed. In rev-vdW-DF2 that found a state over 0.1 eV lower (3% of a mean formation energy) in 6 of them, by at most 0.8 eV. The larger ones among them had had about 50 to 65 starts on PET-MAD, where later ones have 112."], "first_starts_that_became_something_else_on_PET-MAD": {"Al(CH3)* + Cl*": 93, "AlCl* + CH3*": 7, "Al* + CH3* + Cl*": 2}, "formation_energy_eV": {"reaction": "Al(solid) + CH4(g) + HCl(g) → Al(CH3)Cl* + H2(g)", "rev-vdW-DF2": -1.84, "r²SCAN+rVV10": -1.98, "optB88-vdW": -1.99, "RPBE": -1.13, "range": "0.86 eV, 50% of their mean size (0.15 eV without RPBE)", "signs": "agree"}, "in_rev-vdW-DF2": {"bonded": "Al to 4 Mo; C to 1 Mo; H to 1 Mo", "bonds_to_the_slab_Å": {"Al1–Mo(s)": [2.71, 2.71, 2.78, 3.14], "C2–Mo(s)": [2.43], "H4–Mo(s)": [2.17]}, "own_bonds_Å": {"Al1–C2": 2.09, "C2–H3": 1.1, "C2–H4": 1.13, "C2–H5": 1.1, "Al1–Cl6": 2.13}, "bader_charge_e": 0.1, "bader_charges_e": {"Al1": 1.56, "C2": -0.71, "H3": 0.04, "H4": -0.01, "H5": 0.04, "Cl6": -0.81}, "work_function_eV": {"clean": 4.84, "with_it": 5.1}, "d_band_centre_of_the_bonded_atoms_when_clean_eV": -0.21, "largest_move_of_a_slab_atom_Å": 0.21, "wavenumbers_cm-1": "41 48 98 106 127 173 223 265 452 506 596 634 1202 1284 1387 2657 2947 3012", "structure_Å": "Al1 0.00 0.00 2.11; C2 -1.65 1.17 2.64; H3 -2.18 0.44 3.27; H4 -2.48 1.75 2.13; H5 -1.14 1.91 3.27; Cl6 0.81 -0.58 3.99; Mo(s) -0.79 -1.44 -0.05; Mo(s) -1.65 1.17 0.21; Mo(s) 1.94 -1.38 0.06; Mo(s) 1.10 1.22 -0.05"}, "doubts": ["Some of these results are doubtful; see the notes after them."], "notes_on_the_results": {"doubts": ["It has a pose 0.72 eV lower in rev-vdW-DF2 that counts as broken, though its Al–Cl distance is only 3.02 Å, so its energy depends on where a bond is taken to end.", "In DFT 3 of its 4 starts didn't stay whole, and the lowest of those became Al(CH3)* + Cl*, so this minimum may be a high and short-lived one, whose energy is no guide to how strongly the face binds it."]}, "run_times": ["a search for a fragment's poses with the learned potential PET-MAD (70 atoms): 357 s on 16 vCPUs (Intel Xeon).", "relaxations with a learned potential, and not DFT (70 atoms): 30 s on one shared H100.", "rev-vdW-DF2 relaxation of a slab, 5 runs (64 to 70 atoms): 29 to 488 s each on 16 vCPUs (AMD EPYC).", "rev-vdW-DF2 single point on a slab, with a search for lower electronic states, 3 runs (64 to 70 atoms): 20 to 281 s each on 16 vCPUs (AMD EPYC).", "r²SCAN+rVV10 single point on a slab, with a search for lower electronic states, 2 runs (64 to 70 atoms): 166 to 242 s each on 16 vCPUs (AMD EPYC, Intel Xeon).", "optB88-vdW single point on a slab, with a search for lower electronic states, 2 runs (64 to 70 atoms): 41 to 67 s each on 16 vCPUs (AMD EPYC).", "RPBE single point on a slab, with a search for lower electronic states, 2 runs (64 to 70 atoms): 45 to 75 s each on 16 vCPUs (AMD EPYC, Intel Xeon).", "rev-vdW-DF2 force constants of an adsorbate by finite differences in the DFT code (70 atoms): 947 s on 16 vCPUs (Intel Xeon)."]}